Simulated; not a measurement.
{"material": "amorphous SiO₂/largely crystalline HfO₂ with an oxide layer of 75% Lu and 25% Ho", "family": "dipole layers between amorphous silica and largely crystalline hafnia", "design": {"dopant": "Ho", "codopant": "Lu", "share": 75}, "added_cations_1e14_per_cm2": {"Ho": 1.81, "Lu": 5.44}, "method": "Learned potentials made this structure. NEP89 quenched the two films, and PET-MAD relaxed them, and then, with every mass set to 25 u, melted the middle of the stack at 5000 K, held it at 3200 K for 4.5 ps, cooled it to 1400 K in 9 ps and then to 100 K, and relaxed it. r²SCAN in our DFT code at 500 eV (PAW, Γ point, dipole correction) then relaxed it for up to 12 steps, towards 0.12 eV/Å. Atoms tagged 0 stayed where the potentials put them, and those tagged 2 moved as one body. The undoped stacks' and crystalline oxides' values were calculated beforehand in our DFT code, with the same PAW files. A threshold shift is the vacuum step of a blank, which is the same stack with a layer of HfO₂, less this stack's. The learned potential is poor for open 4f shells, so it melted Y in place of Ho, and only the DFT relaxation tells the two apart. There Ho is trivalent, with its 4f electrons held in the core, so their levels are left out of the gap.", "check_against_measurements": "This method missed its check: for six elements, differences between mean shifts were 0.32 V off, where 0.25 was allowed and predicting no change gives 0.44. That supports a large change's direction, and not its size. The other quantities are unchecked. No measured shift was compared for Ho. No measured shift was compared for Lu.", "limits": "There is no silicon channel, gate metal or fixed charge, and the layer was put at the interface by hand. The potentials have no explicit long-range electrostatics. PET-MAD's energies favour large dipoles more than r²SCAN's do, so it probably exaggerates differences between layers. The slab's free faces can set its gap. The melt's height is fixed by an assumed volume for each oxide, which the added thickness mostly repeats.", "note": "This is one small glass. Its step scatters from glass to glass by 0.6 to 1.2 V, depending on the layer, so only the mean of many is a prediction. A state's shares are as our DFT code divides it among the atoms, and another division would give other shares.", "caution": "Some of these results are doubtful; see the notes after them.", "zero_of_the_shifts": "The blank only adds HfO₂ to HfO₂, which should shift nothing, yet its vacuum step lies 0.26 ± 0.05 V from that of the stack with no layer, for an unknown cause. So the zero of these shifts is unsure by about that much, and those from the blank were mostly more negative than the measured ones. This layer's mean shift is negative from the blank and positive from the stack with no layer, so the calculation doesn't show which way it moves a threshold.", "threshold_shift_of_all_cells_V": {"mean": -0.136, "standard_error": 0.077, "cells": 128, "mean_from_the_stack_with_no_layer": 0.129}, "r2SCAN": {"vacuum_step_hafnia_less_silica_eV": -1.561, "slab_gap_eV": 4.044, "highest_filled_state_shares": {"O": 0.94, "Si": 0.01, "Hf": 0.03, "Ho": 0.0, "Lu": 0.02}, "lowest_empty_state_shares": {"O": 0.39, "Si": 0.0, "Hf": 0.61, "Ho": 0.0, "Lu": 0.0}, "threshold_shift_V": -0.367, "largest_force_left_eV_per_angstrom": 0.393, "dopants": {"Ho": {"effective_coordination_number": 5.34, "oxygen_bond_angstrom": 2.243, "share_of_its_oxygens_on_Si": 0.33, "share_of_its_oxygens_on_Hf": 0.75}, "Lu": {"effective_coordination_number": 5.14, "oxygen_bond_angstrom": 2.192, "share_of_its_oxygens_on_Si": 0.42, "share_of_its_oxygens_on_Hf": 0.69}}, "Si_O_Si_bridges": 42, "oxygens_on_one_Si": 12, "O_O_bonds": 0}, "structure_from_the_learned_potentials": {"cell_angstrom": [10.5, 10.5, 29.0], "elements": "O O O O Si O O Si Si Si O O Si O O O O Si Si O O O O O Si Si O Si O O O O O Si Si Si O Si Si Si Si O O O O O O Si O O O O O O O O O O Si Si Si O O Si O O Si O O O Si O O O O O Hf O O Hf O O O O Hf O O O O O O O Hf O Hf O Hf O O Hf O O Hf Hf Hf Hf O Hf Hf O O Hf O O Hf O O O O O O Hf Hf O Hf O O O O O Hf Hf Hf O O Hf O Hf O O Hf O O O Ho O O O O O Lu O Lu O Lu Lu O O Lu O O Ho Lu O", "tags": "10110100000110001001000101100101011111111000110110010101111011101001000121111222212212211111221112221112111221121212212121112112121222221221122211111111111111111111", "positions_angstrom": [[1.681, 5.451, 10.604], [8.428, 9.501, 7.447], [1.218, 2.393, 9.665], [9.315, 7.038, 12.784], [6.46, 1.243, 5.97], [8.813, 9.578, 12.163], [7.334, 5.438, 5.687], [0.918, 10.482, 6.485], [5.293, 10.36, 8.215], [8.407, 6.592, 6.146], [3.147, 2.494, 6.054], [9.721, 6.224, 10.145], [8.658, 9.701, 10.58], [2.041, 4.934, 6.024], [6.105, 4.55, 7.937], [6.341, 0.931, 7.563], [4.985, 10.287, 9.801], [0.314, 2.493, 8.297], [7.405, 8.448, 8.142], [2.353, 10.14, 9.856], [0.814, 1.424, 7.207], [8.409, 8.034, 5.315], [5.873, 8.886, 7.754], [5.139, 5.343, 10.101], [0.693, 5.272, 6.891], [3.715, 9.728, 10.647], [5.938, 1.262, 11.969], [3.574, 0.929, 6.099], [9.287, 2.164, 8.69], [4.936, 2.736, 9.817], [3.861, 0.274, 7.574], [1.62, 9.14, 13.471], [2.281, 0.068, 5.587], [1.028, 9.376, 9.313], [1.338, 4.912, 12.1], [9.129, 5.94, 11.661], [5.612, 3.847, 12.095], [0.777, 6.414, 9.674], [8.588, 2.023, 10.136], [6.232, 5.438, 16.762], [2.143, 0.11, 12.997], [7.872, 6.982, 7.638], [10.147, 10.115, 5.536], [5.003, 0.852, 5.3], [3.864, 8.236, 11.142], [1.205, 7.92, 9.956], [0.218, 3.897, 7.556], [5.962, 2.561, 11.1], [3.553, 0.031, 12.144], [9.927, 5.966, 6.12], [1.153, 6.205, 8.119], [5.196, 6.167, 12.751], [7.592, 0.254, 5.31], [10.212, 4.828, 12.249], [3.555, 4.084, 8.064], [7.905, 0.582, 10.203], [2.269, 5.73, 13.159], [7.375, 3.031, 10.427], [0.822, 2.232, 11.245], [6.264, 4.364, 6.305], [5.933, 5.372, 11.531], [10.149, 9.946, 9.909], [1.723, 3.308, 12.108], [4.898, 4.13, 8.978], [7.536, 5.61, 11.485], [6.743, 2.852, 5.856], [3.355, 4.049, 6.438], [9.712, 2.326, 11.274], [0.94, 9.397, 7.689], [4.732, 4.597, 5.75], [8.635, 9.6, 5.838], [7.774, 8.576, 9.745], [4.465, 9.486, 21.884], [5.94, 9.494, 17.673], [5.953, 7.816, 19.661], [5.889, 0.548, 19.744], [9.34, 4.224, 17.76], [7.234, 0.74, 23.644], [1.936, 9.484, 21.678], [0.694, 2.486, 23.266], [7.233, 7.742, 23.656], [0.522, 0.951, 19.352], [7.233, 4.235, 23.65], [4.79, 4.24, 23.692], [7.228, 9.454, 19.487], [4.79, 7.734, 23.695], [4.469, 2.488, 21.879], [0.761, 0.159, 16.578], [0.44, 4.323, 19.229], [8.065, 4.19, 19.804], [2.939, 4.291, 20.064], [8.839, 9.484, 17.979], [5.938, 2.487, 23.273], [9.712, 9.486, 21.887], [6.05, 2.424, 16.172], [2.732, 6.085, 17.712], [7.113, 2.254, 19.562], [4.792, 0.739, 23.695], [7.185, 5.995, 21.695], [5.937, 9.486, 23.276], [4.382, 1.193, 16.346], [3.066, 7.601, 19.968], [4.363, 0.754, 18.35], [0.688, 5.987, 23.269], [1.734, 2.662, 19.584], [9.711, 7.658, 17.236], [3.11, 0.767, 20.032], [3.35, 7.736, 22.164], [5.933, 5.987, 23.276], [2.631, 0.778, 14.394], [0.657, 7.86, 15.788], [8.598, 7.738, 22.177], [6.139, 7.034, 16.359], [7.183, 9.488, 21.691], [7.237, 6.206, 19.629], [4.467, 5.989, 21.876], [10.046, 4.24, 23.697], [5.201, 9.042, 14.353], [1.987, 7.74, 23.642], [8.402, 0.717, 20.006], [9.714, 5.99, 21.883], [1.799, 5.964, 19.503], [9.813, 0.858, 17.827], [2.823, 2.246, 18.025], [3.353, 4.238, 22.161], [8.416, 7.818, 20.126], [8.273, 2.244, 17.863], [1.94, 2.489, 21.678], [5.774, 5.568, 18.345], [1.987, 4.234, 23.635], [1.836, 5.959, 15.925], [3.355, 0.737, 22.161], [8.601, 4.239, 22.176], [10.047, 0.738, 23.695], [9.716, 2.49, 21.883], [0.692, 9.484, 23.268], [10.459, 5.574, 16.671], [8.604, 0.738, 22.173], [1.987, 0.735, 23.632], [5.638, 2.487, 18.185], [6.62, 9.07, 15.806], [1.937, 5.993, 21.682], [10.044, 7.735, 23.7], [7.189, 2.492, 21.689], [4.2, 4.425, 13.984], [1.089, 0.863, 12.074], [0.579, 7.607, 18.765], [5.138, 4.565, 15.949], [8.512, 8.45, 15.504], [5.197, 2.614, 14.385], [2.264, 9.306, 15.777], [6.811, 0.63, 15.404], [9.798, 8.672, 13.753], [7.492, 4.364, 16.591], [5.154, 0.634, 13.756], [3.754, 7.662, 13.145], [3.216, 9.458, 17.804], [0.106, 2.708, 17.061], [2.039, 2.161, 16.102], [2.384, 4.119, 15.332], [8.519, 6.236, 18.064], [1.714, 9.457, 19.493], [4.498, 7.574, 18.155], [3.18, 7.334, 15.278]]}, "structure_after_r2SCAN": {"cell_angstrom": [10.5, 10.5, 29.0], "elements": "O O O O Si O O Si Si Si O O Si O O O O Si Si O O O O O Si Si O Si O O O O O Si Si Si O Si Si Si Si O O O O O O Si O O O O O O O O O O Si Si Si O O Si O O Si O O O Si O O O O O Hf O O Hf O O O O Hf O O O O O O O Hf O Hf O Hf O O Hf O O Hf Hf Hf Hf O Hf Hf O O Hf O O Hf O O O O O O Hf Hf O Hf O O O O O Hf Hf Hf O O Hf O Hf O O Hf O O O Ho O O O O O Lu O Lu O Lu Lu O O Lu O O Ho Lu O", "tags": "10110100000110001001000101100101011111111000110110010101111011101001000121111222212212211111221112221112111221121212212121112112121222221221122211111111111111111111", "positions_angstrom": [[1.511, 5.498, 10.697], [8.428, 9.501, 7.447], [1.215, 2.423, 9.664], [9.388, 7.268, 12.16], [6.46, 1.243, 5.97], [8.635, 9.773, 12.132], [7.334, 5.438, 5.687], [0.918, 10.482, 6.485], [5.293, 10.36, 8.215], [8.407, 6.592, 6.146], [3.147, 2.494, 6.054], [9.564, 5.887, 9.912], [8.582, 9.769, 10.54], [2.041, 4.934, 6.024], [6.105, 4.55, 7.937], [6.341, 0.931, 7.563], [4.935, 10.246, 9.793], [0.314, 2.493, 8.297], [7.405, 8.448, 8.142], [2.294, 10.007, 9.865], [0.814, 1.424, 7.207], [8.409, 8.034, 5.315], [5.873, 8.886, 7.754], [5.037, 5.318, 10.102], [0.693, 5.272, 6.891], [3.676, 9.672, 10.641], [5.971, 1.197, 11.841], [3.574, 0.929, 6.099], [9.287, 2.164, 8.69], [4.943, 2.696, 9.745], [3.861, 0.274, 7.574], [1.506, 9.01, 13.22], [2.281, 0.068, 5.587], [0.921, 9.342, 9.314], [1.059, 4.949, 12.152], [8.96, 5.917, 11.454], [5.537, 3.741, 12.042], [0.621, 6.348, 9.633], [8.544, 2.046, 10.094], [5.675, 5.263, 16.346], [2.004, 0.019, 12.874], [7.872, 6.982, 7.638], [10.147, 10.115, 5.536], [5.003, 0.852, 5.3], [3.874, 8.215, 11.207], [0.882, 7.881, 9.961], [0.218, 3.897, 7.556], [5.965, 2.521, 11.019], [3.47, 0.052, 12.114], [9.927, 5.966, 6.12], [1.153, 6.205, 8.119], [4.862, 5.938, 12.738], [7.592, 0.254, 5.31], [9.941, 4.85, 12.287], [3.555, 4.084, 8.064], [7.826, 0.619, 10.072], [1.918, 5.761, 13.286], [7.361, 3.085, 10.392], [0.747, 2.247, 11.211], [6.264, 4.364, 6.305], [5.767, 5.304, 11.56], [10.086, 10.03, 9.894], [1.564, 3.362, 12.134], [4.898, 4.13, 8.978], [7.347, 5.67, 11.539], [6.743, 2.852, 5.856], [3.355, 4.049, 6.438], [9.645, 2.345, 11.255], [0.94, 9.397, 7.689], [4.732, 4.597, 5.75], [8.635, 9.6, 5.838], [7.762, 8.574, 9.743], [3.85, 9.209, 21.486], [5.311, 9.189, 17.403], [5.34, 7.494, 19.302], [5.271, 0.296, 19.405], [8.786, 3.987, 17.401], [6.619, 0.462, 23.246], [1.321, 9.207, 21.28], [0.079, 2.209, 22.868], [6.618, 7.465, 23.258], [-0.093, 0.685, 18.823], [6.618, 3.958, 23.252], [4.175, 3.963, 23.294], [6.573, 9.15, 19.122], [4.175, 7.457, 23.297], [3.854, 2.211, 21.481], [-0.042, -0.22, 16.106], [-0.128, 3.983, 18.781], [7.493, 3.915, 19.427], [2.341, 3.99, 19.659], [8.046, 9.157, 17.492], [5.324, 2.21, 22.875], [9.097, 9.208, 21.489], [5.869, 2.078, 16.034], [2.191, 5.773, 17.395], [6.486, 1.988, 19.225], [4.177, 0.461, 23.297], [6.57, 5.718, 21.297], [5.322, 9.209, 22.878], [4.316, 0.715, 16.013], [2.44, 7.332, 19.592], [3.846, 0.476, 17.927], [0.073, 5.71, 22.871], [1.228, 2.308, 19.162], [9.247, 7.276, 16.77], [2.489, 0.56, 19.645], [2.736, 7.459, 21.766], [5.318, 5.71, 22.878], [2.188, 0.642, 14.337], [0.275, 7.559, 15.359], [7.983, 7.461, 21.779], [5.873, 6.866, 16.089], [6.568, 9.211, 21.293], [6.658, 5.937, 19.222], [3.852, 5.711, 21.478], [9.431, 3.963, 23.299], [5.119, 8.848, 14.114], [1.372, 7.462, 23.244], [7.801, 0.425, 19.589], [9.099, 5.713, 21.485], [1.223, 5.678, 19.106], [9.087, 0.525, 17.381], [2.2, 1.864, 17.48], [2.738, 3.96, 21.763], [7.823, 7.547, 19.728], [7.574, 1.97, 17.478], [1.325, 2.212, 21.28], [5.213, 5.318, 17.927], [1.372, 3.956, 23.237], [1.482, 5.786, 15.52], [2.74, 0.46, 21.763], [7.986, 3.961, 21.778], [9.432, 0.461, 23.297], [9.101, 2.213, 21.485], [0.077, 9.207, 22.87], [10.026, 5.307, 16.3], [7.989, 0.46, 21.775], [1.372, 0.457, 23.234], [5.017, 2.305, 17.898], [6.387, 8.826, 15.67], [1.322, 5.716, 21.284], [9.43, 7.458, 23.302], [6.574, 2.215, 21.291], [3.794, 4.028, 13.67], [1.018, 0.855, 11.957], [0.023, 7.4, 18.347], [4.434, 4.762, 15.477], [8.181, 8.073, 15.116], [5.054, 2.421, 14.255], [1.756, 9.176, 15.56], [6.783, 0.384, 15.258], [9.594, 8.643, 13.585], [6.858, 4.105, 16.187], [5.218, 0.441, 13.582], [3.584, 7.54, 13.191], [2.61, 9.27, 17.536], [-0.706, 2.403, 16.537], [1.211, 2.043, 15.679], [1.87, 3.865, 15.0], [8.027, 5.926, 17.691], [1.102, 9.202, 19.125], [3.882, 7.316, 17.716], [2.905, 7.337, 15.356]]}, "notes_on_the_results": {"known_limit": "Where our DFT code holds a lanthanide's 4f shell in the core, it uses pslibrary's PAW files with an added f projector. That projector was set by agreement with VASP, so a repeat in VASP isn't wholly independent. "}, "run_times": ["melt and quench of 2 cells with the learned potential PET-MAD, 64 runs (164 atoms): 2,231 to 6,120 s each on 4 vCPUs (AMD EPYC, Intel Xeon).", "r²SCAN relaxation in our DFT code, 128 runs (164 atoms): 119 to 1,340 s each on 16 vCPUs (AMD EPYC, Intel Xeon).", "HSE06 single point in our DFT code, 4 runs (164 atoms): 562 to 1,025 s each on 16 vCPUs (AMD EPYC, Intel Xeon)."]}